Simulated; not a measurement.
{"formula": "Sr3O(CO4)", "space_group": "I4/mcm", "property": "spin–orbit splittings at the band edges", "method": {"name": "r²SCAN with spin–orbit coupling", "program": "dft", "known_error": "In our tests on 11 semiconductors with no atom heavier than tellurium, r²SCAN's split-off energies were typically 5% under the measured ones (in Carrier and Wei, arXiv:cond-mat/0403409), while its gaps are usually too narrow, and its spin splittings have had only one test against measurement (Sakano et al., arXiv:1205.3005)."}, "notes": ["The bands, and so the gap, were made self-consistent with spin–orbit coupling, with no atom moved.", "The crystal has an inversion, which with time reversal keeps every level twofold, so no band's spins are split.", "Coordinates of k are in the reciprocal axes of the conventional cell.", "The remaining notes are on the crystal's structure and ground state.", "The gap in r²SCAN is typically 20 to 30% too narrow, by our tests."], "values": {"r²SCAN_gap_without_the_coupling_eV": 5.47, "r²SCAN_gap_with_the_coupling_eV": 5.47, "valence_top_at": "zone-boundary point k = (0, 0, 1)", "conduction_bottom_at": "zone-boundary point k = (0, 0, 1)", "valence_spin_splitting_meV": 0, "valence_spin_splitting_coefficient_α_eV_Å": 0, "conduction_spin_splitting_meV": 0, "conduction_spin_splitting_coefficient_α_eV_Å": 0}, "structure": {"cell": {"a": 6.816, "c": 10.023}, "sites": [["Sr", "4a", 0, 0, 0.25], ["Sr", "8h", 0.1814, 0.6814, 0], ["C", "4b", 0, 0.5, 0.25], ["O", "4c", 0, 0, 0], ["O", "16l", 0.1182, 0.6182, 0.3328]], "relaxed_in": "r²SCAN", "starting_structure": "a guess, made by putting other elements into a known structure and scaling its cell"}, "ground_state": {"method": "r²SCAN", "program": "dft", "energy_above_hull_meV_per_atom": 71, "magnetic_order": "none"}, "notes_on_the_results": {"notes": ["Without the coupling, neither edge is a threefold level that lies clear of the other bands, so no split-off energy is given."]}, "run_times": {"this_property": ["r²SCAN+SOC single point with band energies (18 atoms, 75 k-points, with a search for the band edges over many further k-points): 20 s on 16 vCPUs (AMD EPYC)."]}}